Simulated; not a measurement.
{"material": "amorphous Ga₀.₇Zr₀.₃O₁.₄₁N₀.₁₆ on GaN", "family": "amorphous insulators on GaN and silicon carbide", "design": {"channel": "GaN", "host": "Ga", "guest": "Zr", "share": 0.3, "nitrogen": 0.1}, "what": "one periodic stack of amorphous Ga₀.₇Zr₀.₃O₁.₄₁N₀.₁₆ and GaN(0001), with two interfaces", "formula": "Ga152Zr14H18N128O73", "method": "Quenched from the melt with the learned potential PET-MAD, and partly relaxed in r²SCAN with the channel's inner planes held. The barriers use this stack's line-up, HSE06 edges for the channel, and dielectric-dependent PBE0 edges for the vibrating glass. The channel is two mirrored halves, whose backs are capped with hydrogen and face each other across a gap.", "check_against_measurements": {"summary": "Barriers for holes were compared with 18 photoemission values from three groups, mostly of simple oxides on GaN. A change of insulator within one group's values was 0.63 eV off, against 1.03 eV for predicting no change, but among the metal oxides alone it was hardly better than predicting no change. Barriers for electrons failed the same check (1.6 eV off, no better than no change), and oxynitrides, the interface's own dipole and the other properties are unchecked.", "properties": {"barrier for holes": {"bar": "missed, with an error in a change of 0.63 eV, where 0.5 was allowed and predicting no change gives 1.03", "least_change_taken_as_resolved": "0.65 eV"}}, "failed": {"barrier for electrons": "an error in a change of 1.63 eV, against a bar of 0.50 and 1.60 for predicting no change"}}, "known_limit": "Against 12 measured cases on GaN and SiC, ten of this method's conduction edges were within about 0.8 eV, as often high as low. MgO's was about 3 eV too low, and that of an oxide of Al and Ti 1.5 eV too high. So a change in the barrier for electrons between insulators was no better than predicting none.", "caveats": ["By our own rule, a cell is partly crystallised if its cations' strongest Bragg peak is over half a perfect crystal's. Glassy ones have 0.15 to 0.4 of it, and some lie between.", "The hybrid's gaps of these glasses can miss those of real films by about 2 eV either way. Silica's is 9.9 eV against a measured 8.9 (Afanas'ev and Stesmans, 2000), and MgO's barriers on GaN are 2.3 eV for holes and 0.1 for electrons, against a measured 1.2 and 2.8 (Supardan and colleagues, 2019)."], "against_photoemission": "This very pair wasn't compared. In the check's Ga₂O₃ on GaN, the insulator's conduction edge over the channel's valence edge is 0.38 eV below one group's measured value, and the barrier for holes is within 0.1 eV of one group's measured value. Nitrogen moves the valence edge, and this design may miss by another amount.", "quench_ps": 13.8, "partly_crystallised": false, "strongest_bragg_peak_of_the_cations": 0.162, "barriers_ev": {"electrons": 0.73, "holes": 0.808}, "r2scan_gap_at_one_k_point_ev": 1.922, "largest_force_left_ev_angstrom": 0.09, "structure_from_learned_potential": {"lattice_angstrom": [[9.567, 5.524, 0.0], [-9.567, 5.524, 0.0], [0.0, 0.0, 46.719]], "sites_fractional": [["Ga", 0.9955, 0.4959, 0.5991], ["Ga", 0.1617, 0.8306, 0.5991], ["Ga", 0.993, 0.9912, 0.6003], ["Ga", 0.1623, 0.3217, 0.6011], ["Ga", 0.3293, 0.6563, 0.5987], ["Ga", 0.3331, 0.1629, 0.5994], ["Ga", 0.4957, 0.4958, 0.6025], ["Ga", 0.6637, 0.829, 0.6007], ["Ga", 0.4932, 0.9912, 0.6022], ["Ga", 0.6638, 0.3223, 0.6034], ["Ga", 0.8254, 0.6586, 0.5994], ["Ga", 0.8295, 0.159, 0.6013], ["N", 0.1638, 0.6625, 0.5866], ["N", 0.33, 0.9951, 0.5863], ["N", 0.1618, 0.1564, 0.5866], ["N", 0.3285, 0.4899, 0.5866], ["N", 0.4961, 0.8261, 0.587], ["N", 0.5017, 0.3315, 0.588], ["N", 0.6602, 0.6612, 0.5869], ["N", 0.8299, 0.9955, 0.5868], ["N", 0.6623, 0.1576, 0.5875], ["N", 0.8255, 0.4912, 0.5866], ["N", 0.9929, 0.826, 0.5863], ["N", 0.997, 0.3276, 0.5877], ["Ga", 0.1664, 0.6663, 0.5447], ["Ga", 0.3336, 0.9996, 0.5449], ["Ga", 0.1662, 0.1654, 0.545], ["Ga", 0.3332, 0.4982, 0.545], ["Ga", 0.5001, 0.8331, 0.5452], ["Ga", 0.5013, 0.334, 0.5458], ["Ga", 0.6654, 0.6658, 0.5452], ["Ga", 0.8329, 0.9997, 0.545], ["Ga", 0.666, 0.1658, 0.5457], ["Ga", 0.8314, 0.4983, 0.5451], ["Ga", 0.999, 0.8327, 0.5447], ["Ga", 0.9998, 0.3322, 0.5454], ["N", 0.0, 0.5, 0.5313], ["N", 0.1667, 0.8333, 0.5313], ["N", 0.0, 0.0, 0.5313], ["N", 0.1667, 0.3333, 0.5313], ["N", 0.3333, 0.6667, 0.5313], ["N", 0.3333, 0.1667, 0.5313], ["N", 0.5, 0.5, 0.5313], ["N", 0.6667, 0.8333, 0.5313], ["N", 0.5, 0.0, 0.5313], ["N", 0.6667, 0.3333, 0.5313], ["N", 0.8333, 0.6667, 0.5313], ["N", 0.8333, 0.1667, 0.5313], ["Ga", 0.0, 0.5, 0.4894], ["Ga", 0.1667, 0.8333, 0.4894], ["Ga", 0.0, 0.0, 0.4894], ["Ga", 0.1667, 0.3333, 0.4894], ["Ga", 0.3333, 0.6667, 0.4894], ["Ga", 0.3333, 0.1667, 0.4894], ["Ga", 0.5, 0.5, 0.4894], ["Ga", 0.6667, 0.8333, 0.4894], ["Ga", 0.5, 0.0, 0.4894], ["Ga", 0.6667, 0.3333, 0.4894], ["Ga", 0.8333, 0.6667, 0.4894], ["Ga", 0.8333, 0.1667, 0.4894], ["N", 0.1667, 0.6667, 0.4757], ["N", 0.3333, 1.0, 0.4757], ["N", 0.1667, 0.1667, 0.4757], ["N", 0.3333, 0.5, 0.4757], ["N", 0.5, 0.8333, 0.4757], ["N", 0.5, 0.3333, 0.4757], ["N", 0.6667, 0.6667, 0.4757], ["N", 0.8333, 1.0, 0.4757], ["N", 0.6667, 0.1667, 0.4757], ["N", 0.8333, 0.5, 0.4757], ["N", 0.0, 0.8333, 0.4757], ["N", 1.0, 0.3333, 0.4757], ["Ga", 0.1667, 0.6667, 0.4338], ["Ga", 0.3333, 1.0, 0.4338], ["Ga", 0.1667, 0.1667, 0.4338], ["Ga", 0.3333, 0.5, 0.4338], ["Ga", 0.5, 0.8333, 0.4338], ["Ga", 0.5, 0.3333, 0.4338], ["Ga", 0.6667, 0.6667, 0.4338], ["Ga", 0.8333, 1.0, 0.4338], ["Ga", 0.6667, 0.1667, 0.4338], ["Ga", 0.8333, 0.5, 0.4338], ["Ga", 0.0, 0.8333, 0.4338], ["Ga", 1.0, 0.3333, 0.4338], ["N", 0.0, 0.5, 0.4201], ["N", 0.1667, 0.8333, 0.4201], ["N", 0.0, 0.0, 0.4201], ["N", 0.1667, 0.3333, 0.4201], ["N", 0.3333, 0.6667, 0.4201], ["N", 0.3333, 0.1667, 0.4201], ["N", 0.5, 0.5, 0.4201], ["N", 0.6667, 0.8333, 0.4201], ["N", 0.5, 0.0, 0.4201], ["N", 0.6667, 0.3333, 0.4201], ["N", 0.8333, 0.6667, 0.4201], ["N", 0.8333, 0.1667, 0.4201], ["Ga", 0.0, 0.5, 0.3782], ["Ga", 0.1667, 0.8333, 0.3782], ["Ga", 0.0, 0.0, 0.3782], ["Ga", 0.1667, 0.3333, 0.3782], ["Ga", 0.3333, 0.6667, 0.3782], ["Ga", 0.3333, 0.1667, 0.3782], ["Ga", 0.5, 0.5, 0.3782], ["Ga", 0.6667, 0.8333, 0.3782], ["Ga", 0.5, 0.0, 0.3782], ["Ga", 0.6667, 0.3333, 0.3782], ["Ga", 0.8333, 0.6667, 0.3782], ["Ga", 0.8333, 0.1667, 0.3782], ["N", 0.1667, 0.6667, 0.3645], ["N", 0.3333, 1.0, 0.3645], ["N", 0.1667, 0.1667, 0.3645], ["N", 0.3333, 0.5, 0.3645], ["N", 0.5, 0.8333, 0.3645], ["N", 0.5, 0.3333, 0.3645], ["N", 0.6667, 0.6667, 0.3645], ["N", 0.8333, 1.0, 0.3645], ["N", 0.6667, 0.1667, 0.3645], ["N", 0.8333, 0.5, 0.3645], ["N", 0.0, 0.8333, 0.3645], ["N", 1.0, 0.3333, 0.3645], ["H", 0.3333, 1.0, 0.3427], ["H", 0.1667, 0.1667, 0.3427], ["H", 0.3333, 0.5, 0.3427], ["H", 0.5, 0.8333, 0.3427], ["H", 0.6667, 0.6667, 0.3427], ["H", 0.6667, 0.1667, 0.3427], ["H", 0.8333, 0.5, 0.3427], ["H", 0.0, 0.8333, 0.3427], ["H", 1.0, 0.3333, 0.3427], ["Ga", 0.0011, 0.5042, 0.0024], ["Ga", 0.1719, 0.8381, 0.0009], ["Ga", 0.9951, 0.9939, 0.9971], ["Ga", 0.1592, 0.3288, 0.9999], ["Ga", 0.3319, 0.6674, 0.0006], ["Ga", 0.3343, 0.1694, 0.0006], ["Ga", 0.4975, 0.5028, 0.0012], ["Ga", 0.6634, 0.836, 0.0002], ["Ga", 0.5021, 0.0031, 0.0006], ["Ga", 0.6644, 0.3347, 0.0013], ["Ga", 0.8309, 0.6644, 0.9998], ["Ga", 0.8334, 0.173, 0.9973], ["N", 0.1676, 0.6693, 0.0146], ["N", 0.3353, 0.005, 0.0147], ["N", 0.1621, 0.1626, 0.0122], ["N", 0.3282, 0.4975, 0.0135], ["N", 0.4963, 0.8334, 0.0141], ["N", 0.4998, 0.3371, 0.014], ["N", 0.6642, 0.6676, 0.014], ["N", 0.834, 0.0055, 0.0119], ["N", 0.6701, 0.1711, 0.0137], ["N", 0.8314, 0.4997, 0.0144], ["N", 0.9998, 0.8319, 0.013], ["N", 0.9979, 0.3345, 0.0139], ["Ga", 0.1671, 0.6673, 0.0561], ["Ga", 0.3339, 0.0007, 0.0559], ["Ga", 0.1656, 0.1654, 0.0548], ["Ga", 0.3325, 0.4996, 0.0555], ["Ga", 0.4997, 0.8334, 0.0556], ["Ga", 0.5001, 0.3337, 0.0559], ["Ga", 0.6666, 0.667, 0.0556], ["Ga", 0.834, 0.0016, 0.0545], ["Ga", 0.668, 0.1673, 0.0554], ["Ga", 0.833, 0.5002, 0.0559], ["Ga", 0.0, 0.8334, 0.055], ["Ga", 0.9992, 0.3327, 0.0555], ["N", 0.0, 0.5, 0.0693], ["N", 0.1667, 0.8333, 0.0693], ["N", 0.0, 0.0, 0.0693], ["N", 0.1667, 0.3333, 0.0693], ["N", 0.3333, 0.6667, 0.0693], ["N", 0.3333, 0.1667, 0.0693], ["N", 0.5, 0.5, 0.0693], ["N", 0.6667, 0.8333, 0.0693], ["N", 0.5, 0.0, 0.0693], ["N", 0.6667, 0.3333, 0.0693], ["N", 0.8333, 0.6667, 0.0693], ["N", 0.8333, 0.1667, 0.0693], ["Ga", 0.0, 0.5, 0.1112], ["Ga", 0.1667, 0.8333, 0.1112], ["Ga", 0.0, 0.0, 0.1112], ["Ga", 0.1667, 0.3333, 0.1112], ["Ga", 0.3333, 0.6667, 0.1112], ["Ga", 0.3333, 0.1667, 0.1112], ["Ga", 0.5, 0.5, 0.1112], ["Ga", 0.6667, 0.8333, 0.1112], ["Ga", 0.5, 0.0, 0.1112], ["Ga", 0.6667, 0.3333, 0.1112], ["Ga", 0.8333, 0.6667, 0.1112], ["Ga", 0.8333, 0.1667, 0.1112], ["N", 0.1667, 0.6667, 0.1249], ["N", 0.3333, 1.0, 0.1249], ["N", 0.1667, 0.1667, 0.1249], ["N", 0.3333, 0.5, 0.1249], ["N", 0.5, 0.8333, 0.1249], ["N", 0.5, 0.3333, 0.1249], ["N", 0.6667, 0.6667, 0.1249], ["N", 0.8333, 1.0, 0.1249], ["N", 0.6667, 0.1667, 0.1249], ["N", 0.8333, 0.5, 0.1249], ["N", 0.0, 0.8333, 0.1249], ["N", 1.0, 0.3333, 0.1249], ["Ga", 0.1667, 0.6667, 0.1668], ["Ga", 0.3333, 1.0, 0.1668], ["Ga", 0.1667, 0.1667, 0.1668], ["Ga", 0.3333, 0.5, 0.1668], ["Ga", 0.5, 0.8333, 0.1668], ["Ga", 0.5, 0.3333, 0.1668], ["Ga", 0.6667, 0.6667, 0.1668], ["Ga", 0.8333, 1.0, 0.1668], ["Ga", 0.6667, 0.1667, 0.1668], ["Ga", 0.8333, 0.5, 0.1668], ["Ga", 0.0, 0.8333, 0.1668], ["Ga", 1.0, 0.3333, 0.1668], ["N", 0.0, 0.5, 0.1805], ["N", 0.1667, 0.8333, 0.1805], ["N", 0.0, 0.0, 0.1805], ["N", 0.1667, 0.3333, 0.1805], ["N", 0.3333, 0.6667, 0.1805], ["N", 0.3333, 0.1667, 0.1805], ["N", 0.5, 0.5, 0.1805], ["N", 0.6667, 0.8333, 0.1805], ["N", 0.5, 0.0, 0.1805], ["N", 0.6667, 0.3333, 0.1805], ["N", 0.8333, 0.6667, 0.1805], ["N", 0.8333, 0.1667, 0.1805], ["Ga", 0.0, 0.5, 0.2224], ["Ga", 0.1667, 0.8333, 0.2224], ["Ga", 0.0, 0.0, 0.2224], ["Ga", 0.1667, 0.3333, 0.2224], ["Ga", 0.3333, 0.6667, 0.2224], ["Ga", 0.3333, 0.1667, 0.2224], ["Ga", 0.5, 0.5, 0.2224], ["Ga", 0.6667, 0.8333, 0.2224], ["Ga", 0.5, 0.0, 0.2224], ["Ga", 0.6667, 0.3333, 0.2224], ["Ga", 0.8333, 0.6667, 0.2224], ["Ga", 0.8333, 0.1667, 0.2224], ["N", 0.1667, 0.6667, 0.2361], ["N", 0.3333, 1.0, 0.2361], ["N", 0.1667, 0.1667, 0.2361], ["N", 0.3333, 0.5, 0.2361], ["N", 0.5, 0.8333, 0.2361], ["N", 0.5, 0.3333, 0.2361], ["N", 0.6667, 0.6667, 0.2361], ["N", 0.8333, 1.0, 0.2361], ["N", 0.6667, 0.1667, 0.2361], ["N", 0.8333, 0.5, 0.2361], ["N", 0.0, 0.8333, 0.2361], ["N", 1.0, 0.3333, 0.2361], ["H", 0.3333, 1.0, 0.2579], ["H", 0.1667, 0.1667, 0.2579], ["H", 0.3333, 0.5, 0.2579], ["H", 0.5, 0.8333, 0.2579], ["H", 0.6667, 0.6667, 0.2579], ["H", 0.6667, 0.1667, 0.2579], ["H", 0.8333, 0.5, 0.2579], ["H", 0.0, 0.8333, 0.2579], ["H", 1.0, 0.3333, 0.2579], ["O", 0.1784, 0.3053, 0.6399], ["O", 0.9689, 0.7667, 0.7445], ["O", 0.0564, 0.2895, 0.7421], ["O", 0.7845, 0.2511, 0.7623], ["O", 0.2181, 0.845, 0.9624], ["Ga", 0.0612, 0.8734, 0.7755], ["O", 1.0, 0.2179, 0.8008], ["O", 0.8016, 0.2508, 0.822], ["O", 0.211, 0.9644, 0.6939], ["O", 0.3126, 0.6468, 0.8604], ["O", 0.4762, 0.2286, 0.8391], ["Ga", 0.0244, 0.8378, 0.8332], ["N", 0.6645, 0.294, 0.6454], ["O", 0.6774, 0.6626, 0.7564], ["Ga", 0.5119, 0.3362, 0.8717], ["O", 0.748, 0.7947, 0.6911], ["Zr", 0.1696, 0.079, 0.6641], ["Ga", 0.008, 0.3574, 0.8296], ["Ga", 0.8339, 0.3837, 0.9457], ["O", 0.674, 0.2396, 0.8727], ["Ga", 0.3091, 0.4701, 0.6559], ["O", 0.9378, 0.7096, 0.6928], ["O", 0.9854, 0.495, 0.849], ["O", 0.6517, 0.8242, 0.9618], ["O", 0.195, 0.9657, 0.9128], ["O", 0.8173, 0.651, 0.6395], ["O", 0.6678, 0.0207, 0.69], ["O", 0.7943, 0.4705, 0.7376], ["Ga", 0.6151, 0.0489, 0.8864], ["Zr", 0.3039, 0.7852, 0.6602], ["O", 0.2112, 0.437, 0.9108], ["O", 0.9874, 0.9887, 0.6406], ["Zr", 0.4027, 0.9341, 0.7754], ["Ga", 0.3079, 0.4845, 0.9452], ["O", 0.4781, 0.2613, 0.7574], ["Zr", 0.1983, 0.6739, 0.832], ["Ga", 0.2419, 0.8474, 0.8908], ["O", 0.3601, 0.5426, 0.7458], ["O", 0.1428, 0.8187, 0.6389], ["Ga", 0.5117, 0.6727, 0.7639], ["O", 0.1867, 0.5001, 0.8128], ["O", 0.8864, 0.8562, 0.9037], ["O", 0.7026, 0.4962, 0.8708], ["Ga", 0.5053, 0.3504, 0.9436], ["Zr", 0.7489, 0.7576, 0.9382], ["O", 0.0541, 0.139, 0.9087], ["O", 0.1505, 0.6779, 0.9081], ["O", 0.998, 0.5256, 0.9625], ["O", 0.463, 0.4787, 0.96], ["Zr", 0.1204, 0.7689, 0.7163], ["Ga", 0.696, 0.6164, 0.7959], ["Ga", 0.9795, 0.6624, 0.6563], ["Ga", 0.8527, 0.9538, 0.8757], ["Ga", 0.4476, 0.2645, 0.7999], ["O", 0.8944, 0.3823, 0.9091], ["Ga", 0.3605, 0.4738, 0.8176], ["O", 0.804, 0.6464, 0.9612], ["O", 0.1491, 0.826, 0.804], ["O", 0.643, 0.4239, 0.7961], ["Ga", 0.529, 0.9204, 0.7179], ["O", 0.0248, 0.112, 0.6889], ["N", 0.3575, 0.7814, 0.703], ["Ga", 0.1397, 0.215, 0.7709], ["O", 0.1352, 0.7976, 0.8574], ["O", 0.7091, 0.9635, 0.7987], ["O", 0.8584, 0.2287, 0.9576], ["Ga", 0.8089, 0.149, 0.7916], ["O", 0.6923, 0.7971, 0.8575], ["N", 0.4637, 0.9593, 0.6416], ["O", 0.3624, 0.1859, 0.9612], ["O", 0.0676, 0.0323, 0.7889], ["Ga", 0.6112, 0.1698, 0.8346], ["Ga", 0.6701, 0.3377, 0.763], ["Ga", 0.1622, 0.6722, 0.9454], ["N", 0.4952, 0.5074, 0.6442], ["O", 0.1095, 0.5847, 0.7352], ["Ga", 0.28, 0.5982, 0.7193], ["O", 0.384, 0.7967, 0.8081], ["Zr", 0.3606, 0.1237, 0.7245], ["O", 0.2338, 0.4489, 0.6931], ["O", 0.5091, 0.1793, 0.6923], ["O", 0.4716, 0.27, 0.9088], ["Ga", 0.1049, 0.1574, 0.8264], ["O", 0.2133, 0.179, 0.7386], ["N", 0.4351, 0.9666, 0.9013], ["O", 0.24, 0.9303, 0.7514], ["O", 0.0039, 0.9913, 0.8484], ["O", 0.9701, 0.4974, 0.6385], ["N", 0.434, 0.4648, 0.859], ["Zr", 0.5141, 0.3373, 0.6669], ["O", 0.8325, 0.158, 0.6421], ["Zr", 0.825, 0.988, 0.6697], ["O", 0.4946, 0.045, 0.7384], ["Ga", 0.6147, 0.6148, 0.8735], ["O", 0.146, 0.3278, 0.9599], ["Ga", 0.0509, 0.9842, 0.9235], ["O", 0.5758, 0.992, 0.8474], ["O", 0.9645, 0.9545, 0.9584], ["Ga", 0.6709, 0.6657, 0.6591], ["Zr", 0.004, 0.2661, 0.9236], ["O", 0.6915, 0.8337, 0.64], ["O", 0.518, 0.8421, 0.755], ["O", 0.8912, 0.3339, 0.6937], ["O", 0.6665, 0.3545, 0.9601], ["Ga", 0.8494, 0.3302, 0.6561], ["Ga", 0.8294, 0.4222, 0.8741], ["O", 0.1102, 0.3027, 0.8543], ["Zr", 0.9406, 0.3869, 0.7324], ["O", 0.8753, 0.7366, 0.8084], ["Ga", 0.1608, 0.2689, 0.7106], ["O", 0.3006, 0.6342, 0.9608], ["O", 0.519, 0.0292, 0.9626], ["Zr", 0.5764, 0.8334, 0.8257], ["O", 0.3441, 0.1708, 0.6392], ["O", 0.3112, 0.6288, 0.639], ["O", 0.6004, 0.6273, 0.9116], ["O", 0.5095, 0.1107, 0.7976], ["N", 0.5288, 0.6336, 0.804], ["O", 0.7905, 0.0655, 0.8926], ["Ga", 0.582, 0.1046, 0.6646], ["O", 0.1163, 0.6585, 0.6807], ["Ga", 0.2716, 0.4653, 0.8734], ["Zr", 0.3801, 0.0298, 0.9374], ["Zr", 0.7769, 0.6432, 0.7208], ["O", 0.639, 0.5096, 0.691], ["O", 0.3176, 0.2491, 0.6899], ["N", 0.2806, 0.2846, 0.8034]]}, "structure_after_r2scan": {"lattice_angstrom": [[9.567, 5.524, 0.0], [-9.567, 5.524, 0.0], [0.0, 0.0, 46.719]], "sites_fractional": [["Ga", 0.9991, 0.4998, 0.5991], ["Ga", 0.1649, 0.8336, 0.5988], ["Ga", 0.9967, 0.9948, 0.6006], ["Ga", 0.1661, 0.3253, 0.6013], ["Ga", 0.3325, 0.6597, 0.5986], ["Ga", 0.3371, 0.1667, 0.5996], ["Ga", 0.4996, 0.5004, 0.6024], ["Ga", 0.6676, 0.8333, 0.6008], ["Ga", 0.4967, 0.9948, 0.6022], ["Ga", 0.6677, 0.3259, 0.6034], ["Ga", 0.8289, 0.6617, 0.5996], ["Ga", 0.8331, 0.163, 0.6012], ["N", 0.1672, 0.6656, 0.5864], ["N", 0.3332, 0.9987, 0.5863], ["N", 0.1655, 0.16, 0.5868], ["N", 0.3316, 0.4932, 0.5866], ["N", 0.4994, 0.8291, 0.5871], ["N", 0.5052, 0.3352, 0.588], ["N", 0.6643, 0.6652, 0.587], ["N", 0.8338, 0.9994, 0.5868], ["N", 0.6656, 0.161, 0.5875], ["N", 0.829, 0.4946, 0.5866], ["N", 0.9957, 0.8293, 0.5864], ["N", 0.0007, 0.3311, 0.5878], ["Ga", 0.1668, 0.6666, 0.5446], ["Ga", 0.334, 0.0002, 0.5449], ["Ga", 0.1665, 0.1657, 0.5451], ["Ga", 0.3334, 0.4986, 0.545], ["Ga", 0.5005, 0.8336, 0.5453], ["Ga", 0.5018, 0.3345, 0.5458], ["Ga", 0.6658, 0.6663, 0.5453], ["Ga", 0.8334, 0.0002, 0.5451], ["Ga", 0.6663, 0.1662, 0.5457], ["Ga", 0.8317, 0.4987, 0.5451], ["Ga", 0.9992, 0.8331, 0.5448], ["Ga", 0.0002, 0.3327, 0.5455], ["N", 0.0, 0.5, 0.5313], ["N", 0.1667, 0.8333, 0.5313], ["N", 0.0, 0.0, 0.5313], ["N", 0.1667, 0.3333, 0.5313], ["N", 0.3333, 0.6667, 0.5313], ["N", 0.3333, 0.1667, 0.5313], ["N", 0.5, 0.5, 0.5313], ["N", 0.6667, 0.8333, 0.5313], ["N", 0.5, 0.0, 0.5313], ["N", 0.6667, 0.3333, 0.5313], ["N", 0.8333, 0.6667, 0.5313], ["N", 0.8333, 0.1667, 0.5313], ["Ga", 0.0, 0.5, 0.4894], ["Ga", 0.1667, 0.8333, 0.4894], ["Ga", 0.0, 0.0, 0.4894], ["Ga", 0.1667, 0.3333, 0.4894], ["Ga", 0.3333, 0.6667, 0.4894], ["Ga", 0.3333, 0.1667, 0.4894], ["Ga", 0.5, 0.5, 0.4894], ["Ga", 0.6667, 0.8333, 0.4894], ["Ga", 0.5, 0.0, 0.4894], ["Ga", 0.6667, 0.3333, 0.4894], ["Ga", 0.8333, 0.6667, 0.4894], ["Ga", 0.8333, 0.1667, 0.4894], ["N", 0.1667, 0.6667, 0.4757], ["N", 0.3333, 1.0, 0.4757], ["N", 0.1667, 0.1667, 0.4757], ["N", 0.3333, 0.5, 0.4757], ["N", 0.5, 0.8333, 0.4757], ["N", 0.5, 0.3333, 0.4757], ["N", 0.6667, 0.6667, 0.4757], ["N", 0.8333, 1.0, 0.4757], ["N", 0.6667, 0.1667, 0.4757], ["N", 0.8333, 0.5, 0.4757], ["N", 0.0, 0.8333, 0.4757], ["N", 1.0, 0.3333, 0.4757], ["Ga", 0.1667, 0.6667, 0.4338], ["Ga", 0.3333, 1.0, 0.4338], ["Ga", 0.1667, 0.1667, 0.4338], ["Ga", 0.3333, 0.5, 0.4338], ["Ga", 0.5, 0.8333, 0.4338], ["Ga", 0.5, 0.3333, 0.4338], ["Ga", 0.6667, 0.6667, 0.4338], ["Ga", 0.8333, 1.0, 0.4338], ["Ga", 0.6667, 0.1667, 0.4338], ["Ga", 0.8333, 0.5, 0.4338], ["Ga", 0.0, 0.8333, 0.4338], ["Ga", 1.0, 0.3333, 0.4338], ["N", 0.0, 0.5, 0.4201], ["N", 0.1667, 0.8333, 0.4201], ["N", 0.0, 0.0, 0.4201], ["N", 0.1667, 0.3333, 0.4201], ["N", 0.3333, 0.6667, 0.4201], ["N", 0.3333, 0.1667, 0.4201], ["N", 0.5, 0.5, 0.4201], ["N", 0.6667, 0.8333, 0.4201], ["N", 0.5, 0.0, 0.4201], ["N", 0.6667, 0.3333, 0.4201], ["N", 0.8333, 0.6667, 0.4201], ["N", 0.8333, 0.1667, 0.4201], ["Ga", 0.0, 0.5, 0.3782], ["Ga", 0.1667, 0.8333, 0.3782], ["Ga", 0.0, 0.0, 0.3782], ["Ga", 0.1667, 0.3333, 0.3782], ["Ga", 0.3333, 0.6667, 0.3782], ["Ga", 0.3333, 0.1667, 0.3782], ["Ga", 0.5, 0.5, 0.3782], ["Ga", 0.6667, 0.8333, 0.3782], ["Ga", 0.5, 0.0, 0.3782], ["Ga", 0.6667, 0.3333, 0.3782], ["Ga", 0.8333, 0.6667, 0.3782], ["Ga", 0.8333, 0.1667, 0.3782], ["N", 0.1667, 0.6667, 0.3645], ["N", 0.3333, 1.0, 0.3645], ["N", 0.1667, 0.1667, 0.3645], ["N", 0.3333, 0.5, 0.3645], ["N", 0.5, 0.8333, 0.3645], ["N", 0.5, 0.3333, 0.3645], ["N", 0.6667, 0.6667, 0.3645], ["N", 0.8333, 1.0, 0.3645], ["N", 0.6667, 0.1667, 0.3645], ["N", 0.8333, 0.5, 0.3645], ["N", 0.0, 0.8333, 0.3645], ["N", 1.0, 0.3333, 0.3645], ["H", 0.3333, 1.0, 0.3427], ["H", 0.1667, 0.1667, 0.3427], ["H", 0.3333, 0.5, 0.3427], ["H", 0.5, 0.8333, 0.3427], ["H", 0.6667, 0.6667, 0.3427], ["H", 0.6667, 0.1667, 0.3427], ["H", 0.8333, 0.5, 0.3427], ["H", 0.0, 0.8333, 0.3427], ["H", 1.0, 0.3333, 0.3427], ["Ga", 0.0027, 0.5062, 0.0023], ["Ga", 0.1735, 0.8398, 0.001], ["Ga", 0.9975, 0.9964, 0.9972], ["Ga", 0.1607, 0.3305, 0.9995], ["Ga", 0.3333, 0.6687, 0.0006], ["Ga", 0.3369, 0.1717, 0.0002], ["Ga", 0.4991, 0.5044, 0.0009], ["Ga", 0.6657, 0.8378, 0.0001], ["Ga", 0.5047, 0.0044, 0.001], ["Ga", 0.6665, 0.3363, 0.0009], ["Ga", 0.8321, 0.6661, 0.9995], ["Ga", 0.8357, 0.175, 0.997], ["N", 0.1695, 0.6711, 0.0147], ["N", 0.3375, 0.0071, 0.0146], ["N", 0.1649, 0.165, 0.0121], ["N", 0.3298, 0.4988, 0.0134], ["N", 0.4982, 0.8341, 0.0141], ["N", 0.5021, 0.3391, 0.0139], ["N", 0.6659, 0.6692, 0.014], ["N", 0.8363, 0.0078, 0.0119], ["N", 0.6726, 0.1733, 0.0137], ["N", 0.833, 0.5015, 0.0143], ["N", 0.0013, 0.8335, 0.0129], ["N", 1.0, 0.3366, 0.0138], ["Ga", 0.1673, 0.6675, 0.0561], ["Ga", 0.334, 0.001, 0.0558], ["Ga", 0.1658, 0.1657, 0.0547], ["Ga", 0.3326, 0.4996, 0.0554], ["Ga", 0.4998, 0.8333, 0.0556], ["Ga", 0.5004, 0.3341, 0.0557], ["Ga", 0.6667, 0.6671, 0.0555], ["Ga", 0.8343, 0.002, 0.0544], ["Ga", 0.6685, 0.1678, 0.0554], ["Ga", 0.833, 0.5005, 0.0558], ["Ga", 0.0, 0.8335, 0.0549], ["Ga", 0.9994, 0.3329, 0.0554], ["N", 0.0, 0.5, 0.0693], ["N", 0.1667, 0.8333, 0.0693], ["N", 0.0, 0.0, 0.0693], ["N", 0.1667, 0.3333, 0.0693], ["N", 0.3333, 0.6667, 0.0693], ["N", 0.3333, 0.1667, 0.0693], ["N", 0.5, 0.5, 0.0693], ["N", 0.6667, 0.8333, 0.0693], ["N", 0.5, 0.0, 0.0693], ["N", 0.6667, 0.3333, 0.0693], ["N", 0.8333, 0.6667, 0.0693], ["N", 0.8333, 0.1667, 0.0693], ["Ga", 0.0, 0.5, 0.1112], ["Ga", 0.1667, 0.8333, 0.1112], ["Ga", 0.0, 0.0, 0.1112], ["Ga", 0.1667, 0.3333, 0.1112], ["Ga", 0.3333, 0.6667, 0.1112], ["Ga", 0.3333, 0.1667, 0.1112], ["Ga", 0.5, 0.5, 0.1112], ["Ga", 0.6667, 0.8333, 0.1112], ["Ga", 0.5, 0.0, 0.1112], ["Ga", 0.6667, 0.3333, 0.1112], ["Ga", 0.8333, 0.6667, 0.1112], ["Ga", 0.8333, 0.1667, 0.1112], ["N", 0.1667, 0.6667, 0.1249], ["N", 0.3333, 1.0, 0.1249], ["N", 0.1667, 0.1667, 0.1249], ["N", 0.3333, 0.5, 0.1249], ["N", 0.5, 0.8333, 0.1249], ["N", 0.5, 0.3333, 0.1249], ["N", 0.6667, 0.6667, 0.1249], ["N", 0.8333, 1.0, 0.1249], ["N", 0.6667, 0.1667, 0.1249], ["N", 0.8333, 0.5, 0.1249], ["N", 0.0, 0.8333, 0.1249], ["N", 1.0, 0.3333, 0.1249], ["Ga", 0.1667, 0.6667, 0.1668], ["Ga", 0.3333, 1.0, 0.1668], ["Ga", 0.1667, 0.1667, 0.1668], ["Ga", 0.3333, 0.5, 0.1668], ["Ga", 0.5, 0.8333, 0.1668], ["Ga", 0.5, 0.3333, 0.1668], ["Ga", 0.6667, 0.6667, 0.1668], ["Ga", 0.8333, 1.0, 0.1668], ["Ga", 0.6667, 0.1667, 0.1668], ["Ga", 0.8333, 0.5, 0.1668], ["Ga", 0.0, 0.8333, 0.1668], ["Ga", 1.0, 0.3333, 0.1668], ["N", 0.0, 0.5, 0.1805], ["N", 0.1667, 0.8333, 0.1805], ["N", 0.0, 0.0, 0.1805], ["N", 0.1667, 0.3333, 0.1805], ["N", 0.3333, 0.6667, 0.1805], ["N", 0.3333, 0.1667, 0.1805], ["N", 0.5, 0.5, 0.1805], ["N", 0.6667, 0.8333, 0.1805], ["N", 0.5, 0.0, 0.1805], ["N", 0.6667, 0.3333, 0.1805], ["N", 0.8333, 0.6667, 0.1805], ["N", 0.8333, 0.1667, 0.1805], ["Ga", 0.0, 0.5, 0.2224], ["Ga", 0.1667, 0.8333, 0.2224], ["Ga", 0.0, 0.0, 0.2224], ["Ga", 0.1667, 0.3333, 0.2224], ["Ga", 0.3333, 0.6667, 0.2224], ["Ga", 0.3333, 0.1667, 0.2224], ["Ga", 0.5, 0.5, 0.2224], ["Ga", 0.6667, 0.8333, 0.2224], ["Ga", 0.5, 0.0, 0.2224], ["Ga", 0.6667, 0.3333, 0.2224], ["Ga", 0.8333, 0.6667, 0.2224], ["Ga", 0.8333, 0.1667, 0.2224], ["N", 0.1667, 0.6667, 0.2361], ["N", 0.3333, 1.0, 0.2361], ["N", 0.1667, 0.1667, 0.2361], ["N", 0.3333, 0.5, 0.2361], ["N", 0.5, 0.8333, 0.2361], ["N", 0.5, 0.3333, 0.2361], ["N", 0.6667, 0.6667, 0.2361], ["N", 0.8333, 1.0, 0.2361], ["N", 0.6667, 0.1667, 0.2361], ["N", 0.8333, 0.5, 0.2361], ["N", 0.0, 0.8333, 0.2361], ["N", 1.0, 0.3333, 0.2361], ["H", 0.3333, 1.0, 0.2579], ["H", 0.1667, 0.1667, 0.2579], ["H", 0.3333, 0.5, 0.2579], ["H", 0.5, 0.8333, 0.2579], ["H", 0.6667, 0.6667, 0.2579], ["H", 0.6667, 0.1667, 0.2579], ["H", 0.8333, 0.5, 0.2579], ["H", 0.0, 0.8333, 0.2579], ["H", 1.0, 0.3333, 0.2579], ["O", 0.1877, 0.3132, 0.6401], ["O", 0.9792, 0.7846, 0.7441], ["O", 0.0682, 0.3088, 0.7425], ["O", 0.799, 0.2737, 0.7625], ["O", 0.2211, 0.8467, 0.9626], ["Ga", 0.0694, 0.8899, 0.7755], ["O", 0.0139, 0.2382, 0.8012], ["O", 0.8128, 0.2689, 0.8221], ["O", 0.2191, 0.9818, 0.6938], ["O", 0.3188, 0.6632, 0.862], ["O", 0.4914, 0.2517, 0.8386], ["Ga", 0.0426, 0.8588, 0.8328], ["N", 0.6713, 0.3019, 0.6453], ["O", 0.691, 0.6837, 0.7561], ["Ga", 0.5224, 0.3584, 0.871], ["O", 0.7557, 0.8071, 0.6912], ["Zr", 0.1781, 0.0983, 0.6642], ["Ga", 0.021, 0.3746, 0.83], ["Ga", 0.8386, 0.3879, 0.9454], ["O", 0.6846, 0.2543, 0.8729], ["Ga", 0.3174, 0.4798, 0.6562], ["O", 0.9479, 0.7252, 0.6924], ["O", 0.9966, 0.5105, 0.8492], ["O", 0.6584, 0.8306, 0.9618], ["O", 0.2037, 0.9739, 0.9129], ["O", 0.8238, 0.658, 0.6396], ["O", 0.676, 0.0336, 0.6901], ["O", 0.8062, 0.4887, 0.7369], ["Ga", 0.6256, 0.0643, 0.8864], ["Zr", 0.3113, 0.7933, 0.6602], ["O", 0.2148, 0.4421, 0.9106], ["O", 0.9964, 0.0003, 0.6408], ["Zr", 0.4092, 0.9492, 0.7762], ["Ga", 0.3099, 0.4867, 0.945], ["O", 0.4904, 0.2787, 0.7572], ["Zr", 0.2145, 0.6922, 0.832], ["Ga", 0.252, 0.8569, 0.8908], ["O", 0.3737, 0.5598, 0.7452], ["O", 0.1491, 0.8214, 0.6383], ["Ga", 0.5233, 0.69, 0.764], ["O", 0.202, 0.5184, 0.8135], ["O", 0.8946, 0.8642, 0.9035], ["O", 0.7149, 0.5143, 0.8708], ["Ga", 0.5096, 0.3543, 0.9431], ["Zr", 0.7562, 0.7657, 0.9379], ["O", 0.0568, 0.1416, 0.9075], ["O", 0.1541, 0.6871, 0.908], ["O", 0.0008, 0.5307, 0.9626], ["O", 0.4642, 0.48, 0.96], ["Zr", 0.1302, 0.7865, 0.7161], ["Ga", 0.7121, 0.6383, 0.7953], ["Ga", 0.9869, 0.67, 0.6566], ["Ga", 0.8718, 0.9745, 0.8765], ["Ga", 0.461, 0.2851, 0.7995], ["O", 0.9027, 0.3915, 0.909], ["Ga", 0.3763, 0.4933, 0.818], ["O", 0.8056, 0.6498, 0.961], ["O", 0.1669, 0.8479, 0.8034], ["O", 0.6567, 0.4459, 0.7953], ["Ga", 0.5373, 0.9358, 0.7185], ["O", 0.0323, 0.1283, 0.6892], ["N", 0.3661, 0.7976, 0.7031], ["Ga", 0.1541, 0.2359, 0.7712], ["O", 0.1482, 0.8138, 0.8571], ["O", 0.7265, 0.9848, 0.7978], ["O", 0.863, 0.2334, 0.9573], ["Ga", 0.8239, 0.1707, 0.7914], ["O", 0.7084, 0.8182, 0.8574], ["N", 0.4706, 0.9669, 0.6416], ["O", 0.3699, 0.1883, 0.9609], ["O", 0.0832, 0.0527, 0.789], ["Ga", 0.6225, 0.1875, 0.8345], ["Ga", 0.6828, 0.3578, 0.7627], ["Ga", 0.1642, 0.6743, 0.9451], ["N", 0.5024, 0.517, 0.6441], ["O", 0.1214, 0.6034, 0.7358], ["Ga", 0.29, 0.6154, 0.7195], ["O", 0.3994, 0.8158, 0.8089], ["Zr", 0.3694, 0.1383, 0.7249], ["O", 0.2426, 0.4648, 0.6931], ["O", 0.5154, 0.1898, 0.6922], ["O", 0.478, 0.2887, 0.9075], ["Ga", 0.12, 0.1763, 0.8263], ["O", 0.2248, 0.1976, 0.7386], ["N", 0.4453, 0.9761, 0.9018], ["O", 0.2481, 0.9474, 0.7512], ["O", 0.0195, 0.0094, 0.8482], ["O", 0.977, 0.505, 0.6384], ["N", 0.4456, 0.4858, 0.8587], ["Zr", 0.5237, 0.3501, 0.6672], ["O", 0.8404, 0.1663, 0.642], ["Zr", 0.832, 1.0, 0.6699], ["O", 0.5018, 0.0593, 0.7389], ["Ga", 0.6272, 0.6354, 0.8732], ["O", 0.1485, 0.3293, 0.9595], ["Ga", 0.0591, 0.9911, 0.9235], ["O", 0.5911, 0.0107, 0.8474], ["O", 0.9712, 0.9608, 0.9584], ["Ga", 0.6784, 0.6753, 0.6592], ["Zr", 0.0059, 0.2699, 0.9225], ["O", 0.7003, 0.8431, 0.64], ["O", 0.5245, 0.8567, 0.7555], ["O", 0.9012, 0.3483, 0.6937], ["O", 0.6697, 0.3557, 0.9598], ["Ga", 0.8563, 0.3384, 0.6563], ["Ga", 0.8396, 0.4368, 0.8739], ["O", 0.1217, 0.318, 0.8546], ["Zr", 0.952, 0.406, 0.7322], ["O", 0.8944, 0.7598, 0.8071], ["Ga", 0.1695, 0.2859, 0.711], ["O", 0.3018, 0.6359, 0.9608], ["O", 0.5254, 0.0289, 0.9631], ["Zr", 0.5966, 0.8561, 0.8251], ["O", 0.3523, 0.181, 0.6393], ["O", 0.3163, 0.6359, 0.639], ["O", 0.6063, 0.641, 0.9113], ["O", 0.5186, 0.1261, 0.7977], ["N", 0.5439, 0.6535, 0.8039], ["O", 0.8036, 0.0831, 0.8931], ["Ga", 0.5867, 0.114, 0.6646], ["O", 0.1237, 0.6694, 0.6813], ["Ga", 0.2813, 0.482, 0.8736], ["Zr", 0.3838, 0.0271, 0.9386], ["Zr", 0.7877, 0.6615, 0.7204], ["O", 0.6499, 0.5241, 0.6904], ["O", 0.3286, 0.2677, 0.6897], ["N", 0.2947, 0.3048, 0.8033]]}, "definitions": "The barrier for holes is the channel's valence edge less the insulator's, and that for electrons is the insulator's conduction edge less the channel's. By our own rule, the glass's valence edge passes over one filled level for every 20 anions, which in oxides usually puts it 0.2 to 0.7 eV under the highest, and with nitrogen can put it further. Its conduction edge passes over up to as many empty levels that are spread over fewer than ten atoms.", "run_times": ["r²SCAN and HSE06 on the channel's crystal (4 atoms): 11 s on 16 vCPUs (Intel Xeon).", "melt, quench and vibrations of the glass with PET-MAD, 6 runs (113 atoms): 1,336 to 2,490 s each on 4 vCPUs (AMD EPYC, Intel Xeon).", "r²SCAN relaxation of the glass in the DFT code, 6 runs (113 atoms): 384 to 1,225 s each on 16 vCPUs (Intel Xeon).", "levels of the glass in the DFT code, once with HSE06 and twice with dielectric-dependent PBE0, 6 runs (113 atoms): 429 to 1,126 s each on 16 vCPUs (Intel Xeon).", "melt and quench of the insulator on the channel with PET-MAD, 10 runs (295 atoms): 810 to 1,778 s each on 16 vCPUs (AMD EPYC, Intel Xeon).", "r²SCAN relaxation of the stack in the DFT code, 10 runs (385 atoms): 361 to 1,089 s each on 16 vCPUs (Intel Xeon)."]}